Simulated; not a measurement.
{"formula": "Ba2GeSb2", "space_group": "C2/m", "property": "optical response and colour of a metal", "method": {"name": "r²SCAN+rVV10", "program": "dft", "known_error": "In our tests on 21 metals, its reflectance near 633 nm missed the measured one by 4 percentage points in the median, but by 19 to 28 in copper, TiN and AuAl₂, and in an earlier test by 38 in VN."}, "notes": ["The spectrum is that of independent particles, without local fields or spin–orbit coupling. The free electrons' damping isn't calculated, but taken as 0.1 eV. The transitions between bands are smeared by 0.1 eV, and their lifetimes, which would smooth peaks and dips, are left out.", "A reflectance is a flat surface's at normal incidence, and the colour is that of its mirror reflection in daylight. They and ε are means over polarisations. The film is free-standing and has that mean ε, and the sunlight is AM1.5G. The sphere is far smaller than the wavelength, and a value for a range is a mean over photon energy.", "The remaining notes are on the crystal's structure and ground state.", "The ground state's two gaps alone don't show whether spin–orbit coupling has inverted the bands."], "caution": "Some of these results are doubtful; see the notes after them.", "structure": {"cell": {"a": 12.851, "b": 4.489, "c": 13.074, "beta": 112.3}, "sites": [["Ba", "4i", 0.0822, 0, 0.4113], ["Ba", "4i", 0.3206, 0, 0.8544], ["Ge", "4i", 0.4536, 0, 0.2322], ["Sb", "4i", 0.0718, 0, 0.8994], ["Sb", "4i", 0.3289, 0, 0.3575]], "relaxed_in": "r²SCAN+rVV10", "starting_structure": "a calculated one from the Alexandria database"}, "values": {"unscreened_plasma_energy_of_free_electrons_eV": null, "polarisation_of_plasmon_and_onset": "none, as they are those of the mean ε", "lowest_plasmon_eV": null, "interband_onset_eV": null, "reflectance_percent": {"450 nm": 42, "550 nm": 43, "633 nm": 43, "650 nm": 44}, "permittivity_at_633_nm": {"ε1": 11, "ε2": 15}, "interband_ε2": {"0.5 eV": 8.4, "0.75 eV": 9.6, "1 eV": 7.8, "1.25 eV": 7.8, "1.5 eV": 11, "2 eV": 14, "3 eV": 13, "5 eV": 7.6}, "colour_CIELAB": {"L*": 71, "a*": 0, "b*": 1, "C*": 1}, "sunlight_absorbed_by_an_opaque_piece_percent": 58, "daylight_through_a_10_nm_film_percent": 29, "width_of_hyperbolic_range_eV": 0.0, "absorption_of_a_small_sphere_in_water_um2_per_um3": {"400 to 700 nm": 12, "700 to 1350 nm": 2.9}, "mean_interband_ε2_from_800_to_2500_nm": 8.8}, "ground_state": {"method": "r²SCAN+rVV10", "program": "dft", "energy_above_hull_meV_per_atom": 57, "magnetic_order": "none"}, "notes_on_the_results": {"notes": ["In this method it is a semimetal, whose few free carriers depend on how the Fermi level is smeared. Their plasma energy comes out about 0.2 eV (0.2 along b, 0.2 at 8° from c and 0.1 nearly perpendicular to the bc plane), which is too rough to count as a value, and the plasmon gets none either.", "Up to 8 eV, the mean ε₂ of the transitions between bands has local peaks of 10 at 0.7 eV and 15 at 1.9 eV. It is already over 1 at 0.3 eV, the lowest energy that is looked at, so no onset is given.", "At 633 nm, by axis, ε is 9.1 + 19i at 25° from c, 11 + 15i along b and 12 + 9.6i at 48° from a. Depending on the polarisation, the reflectance runs from 38 to 48%, a contrast of 10 points.", "The absorption of a small sphere of it in water has no strong, clear peak between 0.5 and 5 eV, but rises to 67 μm² per μm³ by 5 eV. The sphere's plasmon needs ε₁ near −3.5 and a small ε₂.", "From 3.30 eV to 5.37 eV, ε₁ is negative for one polarisation and positive for another. But to count as hyperbolic it has to be larger in size than ε₂ in both, and no such range is 0.05 eV wide. Within that stretch it comes nearest at 4.28 eV, where ε is −3.8 + 11i at 15° from c and 3.5 + 9.3i at 37° from a.", "The remaining notes are on the crystal's structure and ground state.", "The crystal lies 57 meV per atom above another structure of this formula, one built by analogy with a form of Ba₂GeAs₂, in space group P2_1/c.", "The ground state's bands, in r²SCAN+rVV10, touch or overlap only slightly, and that functional can close a real gap."]}, "run_times": {"this_property": ["r²SCAN+rVV10 single point with independent-particle optics (10 atoms, 120 k-points, 60-point k-mesh for the optics, 177 bands, k·p interpolation between the k-points): 62 s on 16 vCPUs (Intel Xeon)."]}}